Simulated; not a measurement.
{"material": "Fm-3m CoSi₂(110) on Fd-3m PrMg₂(110)", "family": "joints between two conductors", "design": {"substrate": "PrMg2", "film": "CoSi2", "fit": 1}, "method": "One abrupt interface between two stoichiometric slabs in vacuum, at 0 K, with the film strained to the substrate. Indices are on the axes of each space group's standard setting. Each crystal was relaxed beforehand in r²SCAN+rVV10 in VASP. The learned potential PET-MAD ranked its faces and endings, and with D3 chose the arrangement, and but for magnetic metals and some other magnets set the film's thinning and inner displacements and each slab's far face, which DFT holds as they are. r²SCAN+rVV10 in our DFT code (PAW, 480 eV, dipole correction) relaxed up to 6 Å on each side of the interface, and the same atoms of each slab alone, for up to three pairs of endings. The values are those of the pair with the highest work of separation less the cost of its two cuts, which is the potential's less what the bare slabs gain in DFT.", "check_against_measurements": {"summary": "The works were compared with published values for 30 pairs. The 6 pairs of solid elements, whose values rest on estimated surface energies, were 0.27 J/m² off (root mean square), but the 24 of a metal on a carbide, nitride or boride, mostly measured as liquid drops and then raised by 28% (the median by which the solid metals' calculated surface energies exceed their liquids' measured surface tensions), were 1.3 J/m² too high on average, and their differences hardly beat predicting none (1.15 against 1.26 J/m²). The work functions of 41 faces, nearly all of elements, were 0.31 eV off, and 0.11 eV too low on average. Works between other compounds, and the distance, are unchecked. About a fifth of the library was added after this comparison: most of its magnets, ordered alloys and semimetals, every crystal of over 24 atoms, and those with Pr, Nd or a noble gas.", "properties": {"work of separation": {"bar": "missed, with an error in a change of 1.18 J/m², against a bar of 0.45 and 1.44 for predicting no change", "least_change_taken_as_resolved": "1.45 J/m²"}, "contact potential": {"bar": "missed, with an error in a change of 0.41 eV, against a bar of 0.30 and 0.82 for predicting no change", "least_change_taken_as_resolved": "0.45 eV"}}}, "warnings": ["The 4f electrons of Pr are held in the core, as for a trivalent atom, by pslibrary's PAW files with an added f projector that was set by agreement with VASP.", "Nothing tests how far the two crystals would react in time, or whether this interface could be grown. Other faces, endings or oxygen contents can give very different values."], "substrate": {"formula": "PrMg2", "space_group": "Fd-3m", "lattice_lengths_A": [8.689, 8.689, 8.689], "face": "(110)", "cells_in_the_ending": 1, "outer_planes_before_relaxing": "Mg₂, Pr₂Mg₂ at 1.5 Å", "on_the_relaxed_bare_face": "each element's outermost atom lies at a depth of 0.0 Å for Mg and 1.6 Å for Pr", "bare_work_function_eV": 3.65}, "film": {"formula": "CoSi2", "space_group": "Fm-3m", "lattice_lengths_A": [5.308, 5.308, 5.308], "face": "(110)", "cells_in_the_ending": 1, "outer_planes_before_relaxing": "CoSi₂, CoSi₂ at 1.9 Å", "on_the_relaxed_bare_face": "each element's outermost atom lies at a depth of 0.0 Å for Co and 0.1 Å for Si", "note": "The lattice lengths are the unstrained crystal's, and the bare levels the strained film's.", "bare_work_function_eV": 5.02}, "fit": "8 cells of CoSi₂(110) on 3 of PrMg₂(110), with [001] along [1-1-2], in 160.2 Å² and 240 atoms; the film is strained by +0.2% and +0.2% in the plane and −0.1% along its normal", "values": {"work_of_separation_J_per_m2": 2.73, "shortest_distance_across_A": 2.49, "contact_potential_eV": 1.38}, "standard_errors": {}, "definitions": {"work_of_separation_J_per_m2": "The energy to part the interface into two relaxed slabs, with the film still strained.", "shortest_distance_across_A": "The shortest distance between an atom of the substrate and one of the film.", "contact_potential_eV": "The film's work function less the substrate's, on the bare faces that join."}, "search": ["the learned potential PET-MAD, with D3's dispersion, relaxed 30 placings of 3 pairs of endings, and has a work of separation of 2.82 J/m² for this one", "PrMg₂ ends, before relaxing and in one cell of its face, in Mg₂, Pr₂Mg₂ at 1.5 Å", "CoSi₂ ends, before relaxing and in one cell of its face, in CoSi₂, CoSi₂ at 1.9 Å", "the potential has no spin, and was given La in place of Pr"], "other_endings": ["in the same DFT with PrMg₂ ending in Pr₂Mg₂, Mg₂ at 1.5 Å, which ranks 0.11 J/m² behind: contact potential +1.79 eV and work of separation 2.63 J/m², with a bare work function of 3.24 eV for PrMg₂ and Co–Pr nearest across (its joined cell's furthest atom, of Pr, moved 0.97 Å)", "in the same DFT with PrMg₂ ending in Mg, Pr₂Mg₂ at 1.5 Å (the cut goes through a plane of Mg₂, and leaves it partly filled, with Mg), which ranks 0.12 J/m² behind: contact potential +1.45 eV and work of separation 2.61 J/m², with a bare work function of 3.57 eV for PrMg₂ and Si–Mg nearest across (its joined cell's furthest atom, of Mg, moved 1.00 Å)"], "bonding": "shortest distance across 2.49 Å (Si–Mg, the film's atom first); contacts within 1.17 times their covalent radii and 0.7 Å of both atoms' shortest: Si–Mg 12.5 per nm² at 2.49–2.93 Å, Co–Mg 8.7 per nm² at 2.58–3.04 Å, Si–Pr 6.2 per nm² at 2.95–3.26 Å, Co–Pr 3.7 per nm² at 3.09–3.29 Å", "structure": {"cell_A": [[6.144, 8.689, 0.0], [-12.288, 8.689, 0.0], [0.0, 0.0, 38.4]], "symbols": "Pr Pr Mg Mg Mg Mg Pr Pr Mg Mg Mg Mg Pr Pr Mg Mg Mg Mg Pr Pr Mg Mg Mg Mg Pr Pr Mg Mg Mg Mg Pr Pr Mg Mg Mg Mg Pr Pr Mg Mg Mg Mg Pr Pr Mg Mg Mg Mg Pr Pr Mg Mg Mg Mg Pr Pr Mg Mg Mg Mg Pr Pr Mg Mg Mg Mg Pr Pr Mg Mg Mg Mg Co Si Si Co Si Si Co Si Si Co Si Si Co Si Si Co Si Si Co Si Si Co Si Si Co Si Si Co Si Si Co Si Si Co Si Si Co Si Si Co Si Si Co Si Si Co Si Si Co Si Si Co Si Si Co Si Si Co Si Si Co Si Si Co Si Si Co Si Si Co Si Si Co Si Si Co Si Si Co Si Si Co Si Si Co Si Si Co Si Si Co Si Si Co Si Si Co Si Si Co Si Si Co Si Si Co Si Si Co Si Si Co Si Si Co Si Si Co Si Si Co Si Si Co Si Si Co Si Si Co Si Si Co Si Si Co Si Si Co Si Si Co Si Si Co Si Si Co Si Si Co Si Si Co Si Si Co Si Si Co Si Si Co Si Si Co Si Si", "substrate_atoms": 72, "positions_from_the_learned_potential_A": [[-9.21, 6.57, 7.78], [-6.15, 12.97, 7.78], [-4.61, 9.78, 7.68], [-1.54, 9.77, 7.68], [-6.14, 16.22, 9.03], [-3.07, 12.01, 9.04], [-6.15, 10.92, 10.56], [-3.08, 8.63, 10.56], [-7.68, 5.43, 10.67], [-4.61, 14.12, 10.67], [-3.07, 11.95, 12.16], [-6.14, 16.29, 12.16], [-3.12, 15.08, 13.79], [-6.12, 13.02, 13.76], [-4.63, 9.71, 13.68], [-1.54, 9.77, 13.7], [-6.15, 16.19, 14.97], [-3.17, 11.82, 15.28], [-6.19, 10.52, 16.87], [-3.13, 8.27, 16.74], [-1.74, 13.95, 16.87], [-4.71, 13.9, 17.03], [-3.08, 11.11, 18.18], [-6.21, 16.42, 17.59], [3.08, 6.57, 7.78], [-0.0, 4.28, 7.78], [-10.75, 9.78, 7.68], [-7.68, 9.77, 7.68], [0.0, 7.53, 9.03], [-9.21, 12.01, 9.04], [-0.0, 2.23, 10.56], [-9.22, 8.63, 10.56], [-7.68, 14.12, 10.67], [1.54, 5.43, 10.67], [-9.22, 11.95, 12.16], [0.0, 7.6, 12.16], [3.06, 6.54, 13.77], [0.06, 4.48, 13.8], [-10.75, 9.78, 13.85], [-7.72, 9.71, 13.71], [0.1, 7.73, 15.27], [-9.19, 12.06, 14.97], [-0.05, 2.31, 17.31], [-9.2, 8.55, 17.31], [-7.68, 14.11, 16.85], [1.64, 5.66, 17.04], [-9.19, 11.82, 17.59], [-0.01, 8.44, 18.17], [-3.07, 6.57, 7.78], [-0.0, 12.97, 7.78], [1.54, 9.78, 7.68], [4.6, 9.77, 7.68], [-6.14, 7.53, 9.03], [-3.07, 3.32, 9.04], [-0.0, 10.92, 10.56], [3.07, 8.63, 10.56], [-1.53, 5.43, 10.67], [-4.61, 5.43, 10.67], [-3.07, 3.26, 12.16], [-6.14, 7.6, 12.16], [-2.99, 6.57, 13.66], [-0.08, 12.99, 13.66], [1.56, 9.84, 13.67], [-1.49, 1.15, 13.73], [-6.29, 7.47, 15.17], [-2.93, 3.39, 15.18], [0.05, 11.27, 16.74], [3.1, 9.05, 16.87], [-1.32, 5.6, 16.87], [-4.62, 5.43, 16.38], [-3.14, 3.82, 18.12], [-6.09, 7.06, 18.11], [-1.55, 13.03, 30.72], [-8.5, 6.47, 30.65], [-6.89, 8.74, 30.66], [-7.69, 7.6, 28.86], [-5.38, 7.61, 28.88], [-6.93, 5.43, 28.88], [-1.55, 13.03, 27.02], [-8.46, 6.51, 26.99], [-6.92, 8.69, 26.99], [-7.69, 7.6, 25.14], [-5.39, 7.6, 25.14], [-6.92, 5.43, 25.14], [-1.51, 13.06, 23.25], [-8.44, 6.53, 23.26], [-6.92, 8.68, 23.27], [-7.67, 7.61, 21.35], [-5.35, 7.64, 21.34], [-6.94, 5.42, 21.34], [-1.58, 12.97, 19.44], [-8.48, 6.48, 19.51], [-6.92, 8.9, 19.63], [-4.62, 8.69, 30.72], [-5.43, 10.81, 30.65], [-3.82, 13.08, 30.66], [-4.62, 11.95, 28.86], [-2.31, 11.95, 28.88], [-3.85, 9.77, 28.88], [-4.62, 8.69, 27.02], [-5.39, 10.86, 26.99], [-3.84, 13.04, 26.99], [-4.62, 11.94, 25.14], [-2.31, 11.94, 25.14], [-3.85, 9.77, 25.14], [-4.63, 8.66, 23.25], [-5.38, 10.84, 23.3], [-3.81, 13.06, 23.32], [-4.61, 11.99, 21.47], [-2.31, 11.97, 21.42], [-3.87, 9.8, 21.43], [-4.6, 8.83, 19.44], [-5.43, 10.98, 19.66], [-3.88, 13.15, 19.66], [-4.62, 15.21, 30.72], [-11.57, 8.64, 30.65], [-9.96, 10.91, 30.66], [-10.76, 9.78, 28.86], [-8.46, 9.78, 28.88], [-10.0, 7.6, 28.88], [-4.62, 15.2, 27.02], [-11.53, 8.68, 26.99], [-9.99, 10.86, 26.99], [-10.76, 9.77, 25.14], [-8.46, 9.77, 25.14], [-9.99, 7.6, 25.14], [-4.6, 15.21, 23.27], [-11.55, 8.66, 23.33], [-9.97, 10.89, 23.33], [-10.76, 9.78, 21.53], [-8.46, 9.8, 21.45], [-9.97, 7.6, 21.42], [-4.62, 15.27, 19.48], [-11.48, 8.76, 19.68], [-10.04, 10.79, 19.68], [-7.7, 10.86, 30.72], [-8.5, 12.98, 30.65], [-6.89, 15.26, 30.66], [-7.69, 14.12, 28.86], [-5.38, 14.12, 28.88], [-6.93, 11.95, 28.88], [-7.69, 10.86, 27.02], [-8.46, 13.03, 26.99], [-6.92, 15.21, 26.99], [-7.69, 14.12, 25.14], [-5.39, 14.12, 25.14], [-6.92, 11.95, 25.14], [-7.68, 10.85, 23.29], [-8.48, 13.01, 23.32], [-6.9, 15.23, 23.32], [-7.69, 14.12, 21.5], [-5.38, 14.17, 21.42], [-6.94, 11.96, 21.45], [-7.74, 10.93, 19.54], [-8.44, 13.12, 19.64], [-6.94, 15.12, 19.64], [4.59, 8.69, 30.72], [-2.36, 2.12, 30.65], [-0.75, 4.39, 30.66], [-1.55, 3.26, 28.86], [0.76, 3.26, 28.88], [-0.78, 1.08, 28.88], [4.6, 8.69, 27.02], [-2.32, 2.17, 26.99], [-0.77, 4.35, 26.99], [-1.54, 3.26, 25.14], [0.76, 3.25, 25.14], [-0.78, 1.08, 25.14], [4.59, 8.7, 23.29], [-2.32, 2.18, 23.27], [-0.8, 4.33, 23.26], [-1.57, 3.25, 21.36], [0.74, 3.27, 21.42], [-0.78, 1.07, 21.45], [4.65, 8.62, 19.54], [-2.32, 1.97, 19.63], [-0.75, 4.38, 19.52], [1.52, 4.35, 30.72], [0.72, 6.47, 30.65], [2.32, 8.74, 30.66], [1.52, 7.6, 28.86], [3.83, 7.61, 28.88], [2.29, 5.43, 28.88], [1.53, 4.34, 27.02], [0.76, 6.51, 26.99], [2.3, 8.69, 26.99], [1.53, 7.6, 25.14], [3.83, 7.6, 25.14], [2.3, 5.43, 25.14], [1.51, 4.34, 23.28], [0.73, 6.49, 23.32], [2.3, 8.7, 23.3], [1.52, 7.56, 21.47], [3.85, 7.59, 21.45], [2.29, 5.38, 21.42], [1.53, 4.28, 19.48], [0.78, 6.4, 19.66], [2.33, 8.57, 19.66], [1.52, 10.86, 30.72], [-5.43, 4.3, 30.65], [-3.82, 6.57, 30.66], [-4.62, 5.43, 28.86], [-2.31, 5.44, 28.88], [-3.85, 3.26, 28.88], [1.53, 10.86, 27.02], [-5.39, 4.34, 26.99], [-3.84, 6.52, 26.99], [-4.62, 5.43, 25.14], [-2.31, 5.43, 25.14], [-3.85, 3.26, 25.14], [1.53, 10.88, 23.25], [-5.36, 4.37, 23.23], [-3.87, 6.49, 23.22], [-4.62, 5.43, 21.25], [-2.3, 5.44, 21.34], [-3.88, 3.23, 21.34], [1.51, 10.72, 19.44], [-5.45, 4.27, 19.45], [-3.79, 6.59, 19.45], [-1.55, 6.52, 30.72], [-2.36, 8.64, 30.65], [-0.75, 10.91, 30.66], [-1.55, 9.78, 28.86], [0.76, 9.78, 28.88], [-0.78, 7.6, 28.88], [-1.55, 6.51, 27.02], [-2.32, 8.68, 26.99], [-0.77, 10.86, 26.99], [-1.54, 9.77, 25.14], [0.76, 9.77, 25.14], [-0.78, 7.6, 25.14], [-1.58, 6.49, 23.25], [-2.33, 8.66, 23.3], [-0.76, 10.88, 23.3], [-1.55, 9.77, 21.46], [0.77, 9.75, 21.43], [-0.79, 7.58, 21.42], [-1.52, 6.58, 19.44], [-2.33, 8.71, 19.64], [-0.76, 10.83, 19.64]], "relaxed_positions_A": [[-9.21, 6.57, 7.78], [-6.15, 12.97, 7.78], [-4.61, 9.78, 7.68], [-1.54, 9.77, 7.68], [-6.14, 16.22, 9.03], [-3.07, 12.01, 9.04], [-6.15, 10.92, 10.56], [-3.08, 8.63, 10.56], [-7.68, 5.43, 10.67], [-4.61, 14.12, 10.67], [-3.07, 11.95, 12.16], [-6.14, 16.29, 12.16], [-3.09, 15.06, 13.82], [-6.14, 13.03, 13.73], [-4.64, 9.71, 13.69], [-1.54, 9.77, 13.7], [-6.14, 16.2, 14.98], [-3.18, 11.82, 15.28], [-6.17, 10.47, 16.87], [-3.13, 8.3, 16.79], [-1.74, 13.95, 16.9], [-4.71, 13.9, 17.09], [-3.07, 11.13, 18.18], [-6.22, 16.44, 17.6], [3.08, 6.57, 7.78], [-0.0, 4.28, 7.78], [-10.75, 9.78, 7.68], [-7.68, 9.77, 7.68], [0.0, 7.53, 9.03], [-9.21, 12.01, 9.04], [-0.0, 2.23, 10.56], [-9.22, 8.63, 10.56], [-7.68, 14.12, 10.67], [1.54, 5.43, 10.67], [-9.22, 11.95, 12.16], [0.0, 7.6, 12.16], [3.07, 6.53, 13.73], [0.02, 4.49, 13.82], [-10.75, 9.78, 13.83], [-7.72, 9.71, 13.69], [0.1, 7.73, 15.28], [-9.21, 12.04, 14.98], [-0.04, 2.32, 17.4], [-9.19, 8.54, 17.4], [-7.68, 14.11, 16.81], [1.64, 5.66, 17.09], [-9.17, 11.8, 17.6], [-0.01, 8.42, 18.18], [-3.07, 6.57, 7.78], [-0.0, 12.97, 7.78], [1.54, 9.78, 7.68], [4.6, 9.77, 7.68], [-6.14, 7.53, 9.03], [-3.07, 3.32, 9.04], [-0.0, 10.92, 10.56], [3.07, 8.63, 10.56], [-1.53, 5.43, 10.67], [-4.61, 5.43, 10.67], [-3.07, 3.26, 12.16], [-6.14, 7.6, 12.16], [-2.98, 6.56, 13.57], [-0.09, 12.99, 13.57], [1.56, 9.84, 13.69], [-1.5, 1.15, 13.7], [-6.3, 7.48, 15.17], [-2.92, 3.39, 15.17], [0.05, 11.25, 16.79], [3.08, 9.08, 16.87], [-1.33, 5.6, 16.91], [-4.61, 5.43, 16.29], [-3.18, 3.85, 18.15], [-6.06, 7.02, 18.14], [-1.55, 13.04, 30.78], [-8.5, 6.47, 30.71], [-6.89, 8.74, 30.71], [-7.69, 7.6, 28.92], [-5.38, 7.61, 28.94], [-6.93, 5.43, 28.94], [-1.55, 13.03, 27.08], [-8.46, 6.51, 27.05], [-6.92, 8.69, 27.05], [-7.69, 7.6, 25.2], [-5.39, 7.6, 25.2], [-6.92, 5.43, 25.2], [-1.52, 13.06, 23.31], [-8.44, 6.53, 23.3], [-6.92, 8.68, 23.31], [-7.67, 7.6, 21.39], [-5.35, 7.64, 21.38], [-6.94, 5.41, 21.38], [-1.59, 12.96, 19.49], [-8.48, 6.47, 19.55], [-6.91, 8.88, 19.66], [-4.62, 8.69, 30.78], [-5.43, 10.81, 30.71], [-3.82, 13.09, 30.71], [-4.62, 11.95, 28.92], [-2.31, 11.95, 28.94], [-3.85, 9.77, 28.94], [-4.62, 8.69, 27.08], [-5.39, 10.86, 27.05], [-3.85, 13.04, 27.05], [-4.62, 11.95, 25.2], [-2.32, 11.94, 25.2], [-3.85, 9.78, 25.2], [-4.62, 8.67, 23.31], [-5.38, 10.85, 23.34], [-3.83, 13.05, 23.35], [-4.62, 11.99, 21.5], [-2.31, 11.96, 21.46], [-3.87, 9.79, 21.47], [-4.59, 8.83, 19.47], [-5.44, 10.97, 19.68], [-3.89, 13.14, 19.68], [-4.62, 15.21, 30.78], [-11.57, 8.64, 30.71], [-9.96, 10.91, 30.71], [-10.76, 9.78, 28.92], [-8.46, 9.78, 28.94], [-10.0, 7.6, 28.94], [-4.62, 15.21, 27.08], [-11.53, 8.69, 27.05], [-9.99, 10.87, 27.05], [-10.76, 9.77, 25.2], [-8.46, 9.77, 25.2], [-9.99, 7.6, 25.2], [-4.6, 15.21, 23.33], [-11.54, 8.67, 23.36], [-9.98, 10.88, 23.36], [-10.76, 9.77, 21.55], [-8.45, 9.8, 21.47], [-9.99, 7.59, 21.45], [-4.63, 15.26, 19.5], [-11.48, 8.75, 19.71], [-10.04, 10.8, 19.71], [-7.7, 10.86, 30.78], [-8.5, 12.99, 30.71], [-6.89, 15.26, 30.71], [-7.69, 14.12, 28.92], [-5.38, 14.13, 28.94], [-6.93, 11.95, 28.94], [-7.69, 10.86, 27.08], [-8.46, 13.03, 27.05], [-6.92, 15.21, 27.05], [-7.69, 14.12, 25.2], [-5.39, 14.12, 25.2], [-6.92, 11.95, 25.2], [-7.68, 10.85, 23.34], [-8.47, 13.02, 23.35], [-6.91, 15.22, 23.35], [-7.69, 14.12, 21.5], [-5.38, 14.17, 21.46], [-6.95, 11.95, 21.48], [-7.74, 10.92, 19.57], [-8.44, 13.1, 19.67], [-6.94, 15.14, 19.67], [4.59, 8.69, 30.78], [-2.36, 2.13, 30.71], [-0.75, 4.4, 30.71], [-1.55, 3.26, 28.92], [0.76, 3.26, 28.94], [-0.78, 1.09, 28.94], [4.6, 8.69, 27.08], [-2.32, 2.17, 27.05], [-0.77, 4.35, 27.05], [-1.55, 3.26, 25.2], [0.76, 3.26, 25.2], [-0.78, 1.09, 25.2], [4.59, 8.7, 23.34], [-2.31, 2.18, 23.31], [-0.8, 4.33, 23.3], [-1.57, 3.26, 21.39], [0.75, 3.27, 21.45], [-0.78, 1.06, 21.47], [4.65, 8.63, 19.57], [-2.33, 1.98, 19.66], [-0.75, 4.39, 19.55], [1.52, 4.35, 30.78], [0.72, 6.47, 30.71], [2.32, 8.74, 30.71], [1.52, 7.6, 28.92], [3.83, 7.61, 28.94], [2.29, 5.43, 28.94], [1.53, 4.34, 27.08], [0.76, 6.51, 27.05], [2.3, 8.69, 27.05], [1.53, 7.6, 25.2], [3.83, 7.6, 25.2], [2.3, 5.43, 25.2], [1.51, 4.34, 23.33], [0.74, 6.5, 23.35], [2.29, 8.7, 23.34], [1.53, 7.56, 21.5], [3.85, 7.6, 21.48], [2.29, 5.38, 21.46], [1.54, 4.29, 19.5], [0.8, 6.4, 19.68], [2.35, 8.58, 19.68], [1.52, 10.86, 30.78], [-5.43, 4.3, 30.71], [-3.82, 6.57, 30.71], [-4.62, 5.43, 28.92], [-2.31, 5.44, 28.94], [-3.85, 3.26, 28.94], [1.53, 10.86, 27.08], [-5.39, 4.34, 27.05], [-3.85, 6.52, 27.05], [-4.62, 5.43, 25.2], [-2.32, 5.43, 25.2], [-3.85, 3.26, 25.2], [1.53, 10.88, 23.31], [-5.36, 4.37, 23.26], [-3.87, 6.49, 23.26], [-4.62, 5.43, 21.29], [-2.29, 5.45, 21.38], [-3.89, 3.22, 21.38], [1.5, 10.72, 19.47], [-5.47, 4.25, 19.51], [-3.76, 6.61, 19.51], [-1.55, 6.52, 30.78], [-2.36, 8.64, 30.71], [-0.75, 10.91, 30.71], [-1.55, 9.78, 28.92], [0.76, 9.78, 28.94], [-0.78, 7.6, 28.94], [-1.55, 6.52, 27.08], [-2.32, 8.69, 27.05], [-0.77, 10.87, 27.05], [-1.55, 9.77, 25.2], [0.76, 9.77, 25.2], [-0.78, 7.6, 25.2], [-1.57, 6.49, 23.31], [-2.32, 8.67, 23.34], [-0.77, 10.87, 23.34], [-1.55, 9.77, 21.51], [0.77, 9.75, 21.47], [-0.79, 7.58, 21.46], [-1.5, 6.59, 19.49], [-2.32, 8.72, 19.67], [-0.77, 10.83, 19.67]], "largest_force_eV_per_A": 0.024}, "run_times": ["structure search with the learned potential PET-MAD and D3 (240 atoms): 496 s on 16 vCPUs (AMD EPYC).", "r²SCAN+rVV10 relaxation of a slab in our DFT code, 7 runs (72 to 240 atoms): 101 to 1,974 s each on 16 vCPUs (AMD EPYC, Intel Xeon).", "r²SCAN+rVV10 single point of a slab in our DFT code, 7 runs (72 to 240 atoms): 56 to 651 s each on 16 vCPUs (AMD EPYC, Intel Xeon)."]}